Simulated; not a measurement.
{"series": "Hf through openings in monolayer 1T-SnS₂", "what_changes": "the opening", "about": "These values are gathered from the members' own records, and the series may have further members that aren't given here. A pair of members is compared in the methods that have both. The methods disagree on it if two put it in opposite orders, each by more than any stated margin, and it's otherwise too close to tell if one is within that margin. Signs are counted likewise. A percentage is null where the mean size is within the margin. Agreement between methods doesn't show that they're right.", "quantities": [{"quantity": "the barrier for one neutral atom to pass through, from where it lands on the upper face (0 where it falls into the opening; a low one can hide a deep trap, as it leaves out the energy to get away), in eV", "methods_and_checks": ["Plane-wave PAW DFT in our DFT code, on a neutral, free-standing sheet. r²SCAN+rVV10 (in TaS₂ and NbS₂, rev-vdW-DF2) relaxed the minima and paths, which the learned potential PET-MAD-S 1.6 proposed, and the other functionals are single points at its structures. The barriers are unchecked, as we found no measured one for a metal's passage through a known opening. Against related measurements, mostly on supported sheets or bulk crystals, r²SCAN+rVV10 missed two of our marks. Taking a top under the free atom's energy plus 0.3 eV as passable, it gave 4 of 5 reported outcomes (3 of them inferred with DFT's help), but not the only one that was blocked, Au at bilayer silica. For K on graphene it gave a binding 46% (0.46 eV) stronger, and a height just over 7% lower, than those on graphite, against marks of 25% and 7%. It met our marks on 6 bond lengths in graphene's holes (1.2% off on average; 4 are EXAFS fits of N-doped carbon powders) and on adatoms' sites and magnetism (5 of 6 right, but not Co's site). The search can miss a lower path or minimum. A second one, with other random starts and twice the effort, moved 5 of 58 random cases' barriers by over 0.1 eV: one down by 0.4 eV (53%), and four up by 8 to 14%. Another learned potential led DFT to a barrier over 0.1 eV lower in 2 of 27 (by 4 to 5%), and to such a deeper minimum in 1 of 28 (by 7% of its binding). Cells about twice as large moved 10 barriers by 0.05 eV on average (1.5% of their mean, but 45% of the smallest), and their binding energies by up to 7%, though the cases that depend most on the k-mesh weren't among them. In 4 cases VASP, on the same structures, differed by up to 0.02 eV in the barrier (at most 8%) and up to 0.13 eV in the binding energy (29% of that one)."], "members": [{"member": "no defect", "note": "A trap lies on the path, out of which the atom has to climb about 3.4 eV in r²SCAN+rVV10, more than the barrier from above. In r²SCAN+rVV10 the cell's moment is 2 μB at the upper landing and 0 at the top, so the barrier assumes that the spin changes freely on the way. The finer k-mesh moved r²SCAN+rVV10's binding energy from 7.06 to 6.60 eV, so it probably depends on the cell's size too. On that mesh the guest leaves a band partly filled, which at this coverage costs an energy that a lone atom wouldn't pay.", "r²SCAN+rVV10": 1.44, "HSE06+rVV10": 1.07, "rev-vdW-DF2": 1.32, "RPBE": 1.39}, {"member": "one S vacancy in the upper face", "note": "A trap lies on the path, out of which the atom has to climb about 3.3 eV in r²SCAN+rVV10, more than the barrier from above. On the way from below the atom meets a trap, out of which it has to climb about 4.0 eV in r²SCAN+rVV10, more than the barrier from that side. The highest hop stays outside the sheet, on one face, so the crossing itself is easier than the barrier. The finer k-mesh moved r²SCAN+rVV10's barrier from 0.49 to 0.68 eV, so it probably depends on the cell's size too.", "r²SCAN+rVV10": 0.68, "HSE06+rVV10": 0.77, "rev-vdW-DF2": 0.54, "RPBE": 0.55}, {"member": "two S vacancies, one in each face and as close as they can be", "note": "A trap lies on the path, out of which the atom has to climb about 3.7 eV in r²SCAN+rVV10, more than the barrier from above.", "r²SCAN+rVV10": 1.74, "HSE06+rVV10": 1.98, "rev-vdW-DF2": 1.4, "RPBE": 1.3}], "agreement": {"margin": 0.1, "all methods": {"on_each_member's_sign": {"agree": 3, "disagree": 0}, "on_each_pair's_order": {"disagree": 0, "too_close_to_tell": 1}}, "HSE06+rVV10 against r²SCAN+rVV10": {"on_each_member's_sign": {"agree": 3, "disagree": 0}, "on_each_pair's_order": {"agree": 3, "disagree": 0}, "mean_difference": -0.0133, "mean_absolute_difference_as_percent_of_the_mean_size": 18.1, "mean_absolute_difference_in_changes_between_members_as_percent_of_their_mean_size": 57.5}, "rev-vdW-DF2 against r²SCAN+rVV10": {"on_each_member's_sign": {"agree": 3, "disagree": 0}, "on_each_pair's_order": {"disagree": 0, "too_close_to_tell": 1}, "mean_difference": -0.2, "mean_absolute_difference_as_percent_of_the_mean_size": 15.5, "mean_absolute_difference_in_changes_between_members_as_percent_of_their_mean_size": 20.8}, "RPBE against r²SCAN+rVV10": {"on_each_member's_sign": {"agree": 3, "disagree": 0}, "on_each_pair's_order": {"disagree": 0, "too_close_to_tell": 1}, "mean_difference": -0.207, "mean_absolute_difference_as_percent_of_the_mean_size": 16.1, "mean_absolute_difference_in_changes_between_members_as_percent_of_their_mean_size": 36.8}}}, {"quantity": "the atom's binding energy in the deepest minimum that was found at the opening with the sheet's atoms in their places, from the free atom (positive where it binds), in eV", "methods_and_checks": ["Plane-wave PAW DFT in our DFT code, on a neutral, free-standing sheet. r²SCAN+rVV10 (in TaS₂ and NbS₂, rev-vdW-DF2) relaxed the minima and paths, which the learned potential PET-MAD-S 1.6 proposed, and the other functionals are single points at its structures. The barriers are unchecked, as we found no measured one for a metal's passage through a known opening. Against related measurements, mostly on supported sheets or bulk crystals, r²SCAN+rVV10 missed two of our marks. Taking a top under the free atom's energy plus 0.3 eV as passable, it gave 4 of 5 reported outcomes (3 of them inferred with DFT's help), but not the only one that was blocked, Au at bilayer silica. For K on graphene it gave a binding 46% (0.46 eV) stronger, and a height just over 7% lower, than those on graphite, against marks of 25% and 7%. It met our marks on 6 bond lengths in graphene's holes (1.2% off on average; 4 are EXAFS fits of N-doped carbon powders) and on adatoms' sites and magnetism (5 of 6 right, but not Co's site). The search can miss a lower path or minimum. A second one, with other random starts and twice the effort, moved 5 of 58 random cases' barriers by over 0.1 eV: one down by 0.4 eV (53%), and four up by 8 to 14%. Another learned potential led DFT to a barrier over 0.1 eV lower in 2 of 27 (by 4 to 5%), and to such a deeper minimum in 1 of 28 (by 7% of its binding). Cells about twice as large moved 10 barriers by 0.05 eV on average (1.5% of their mean, but 45% of the smallest), and their binding energies by up to 7%, though the cases that depend most on the k-mesh weren't among them. In 4 cases VASP, on the same structures, differed by up to 0.02 eV in the barrier (at most 8%) and up to 0.13 eV in the binding energy (29% of that one)."], "members": [{"member": "no defect", "note": "In r²SCAN+rVV10 a minimum with an atom of the sheet out of its place lies 2.47 eV deeper. The finer k-mesh moved r²SCAN+rVV10's binding energy from 7.06 to 6.60 eV, so it probably depends on the cell's size too. On that mesh the guest leaves a band partly filled, which at this coverage costs an energy that a lone atom wouldn't pay.", "r²SCAN+rVV10": 6.6, "HSE06+rVV10": 6.35, "rev-vdW-DF2": 6.87, "RPBE": 5.99}, {"member": "one S vacancy in the upper face", "note": "In r²SCAN+rVV10 a minimum with an atom of the sheet out of its place lies 1.06 eV deeper. The finer k-mesh moved r²SCAN+rVV10's barrier from 0.49 to 0.68 eV, so it probably depends on the cell's size too.", "r²SCAN+rVV10": 9.37, "HSE06+rVV10": 9.44, "rev-vdW-DF2": 9.03, "RPBE": 8.24}, {"member": "two S vacancies, one in each face and as close as they can be", "note": "In r²SCAN+rVV10 a minimum with an atom of the sheet out of its place lies 2.1 eV deeper.", "r²SCAN+rVV10": 7.88, "HSE06+rVV10": 7.94, "rev-vdW-DF2": 7.53, "RPBE": 6.73}], "agreement": {"margin": 0.1, "all methods": {"on_each_member's_sign": {"agree": 3, "disagree": 0}, "on_each_pair's_order": {"agree": 3, "disagree": 0}}, "HSE06+rVV10 against r²SCAN+rVV10": {"on_each_member's_sign": {"agree": 3, "disagree": 0}, "on_each_pair's_order": {"agree": 3, "disagree": 0}, "mean_difference": -0.04, "mean_absolute_difference_as_percent_of_the_mean_size": 1.6, "mean_absolute_difference_in_changes_between_members_as_percent_of_their_mean_size": 11.6}, "rev-vdW-DF2 against r²SCAN+rVV10": {"on_each_member's_sign": {"agree": 3, "disagree": 0}, "on_each_pair's_order": {"agree": 3, "disagree": 0}, "mean_difference": -0.14, "mean_absolute_difference_as_percent_of_the_mean_size": 4.0, "mean_absolute_difference_in_changes_between_members_as_percent_of_their_mean_size": 22.4}, "RPBE against r²SCAN+rVV10": {"on_each_member's_sign": {"agree": 3, "disagree": 0}, "on_each_pair's_order": {"agree": 3, "disagree": 0}, "mean_difference": -0.963, "mean_absolute_difference_as_percent_of_the_mean_size": 12.1, "mean_absolute_difference_in_changes_between_members_as_percent_of_their_mean_size": 19.5}}}]}